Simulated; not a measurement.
{"formula": "Fe4ZnN", "space_group": "C2/c", "property": "Bader charges", "method": {"name": "r²SCAN, with Bader's analysis of the density", "program": "our DFT code", "known_error": "In our tests on over 100 crystals, our DFT code's and VASP's mean charges of an element differed by 0.01 e in the median, and by about 0.3 e at most, in perchlorates, where our DFT code's match a calculation with all the electrons."}, "notes": ["Sites are numbered by element in the order of the structure's list, and are given only where an element's atoms differ by 0.05 e or more.", "A Bader charge is not an oxidation state: in a salt it's usually smaller, and in an alloy it also counts how the atoms share the space.", "Our own script averages the atoms' charges, and gives any maximum of the density on a bond between two like atoms of a non-metal or metalloid to those atoms.", "Electrons between the atoms, as in an electride, count as an atom's unless the density has a maximum there.", "The remaining notes are on the crystal's structure and ground state.", "r²SCAN can give a metal moments that are too large, or that the real one lacks, and can choose the wrong order."], "values": {"mean_charges_e": {"Fe": 0.38, "Zn": -0.04, "N": -1.49}, "charges_of_unlike_sites_e": {"Fe1": 0.25, "Fe2": 0.52}, "mean_basin_volumes_Å3": {"Fe": 11.3, "Zn": 13.1, "N": 8.6}}, "structure": {"cell": {"a": 11.594, "b": 4.741, "c": 5.13, "beta": 108.27}, "sites": [["Fe", "8f", 0.0919, 0.0864, 0.9574], ["Fe", "8f", 0.2032, 0.4061, 0.6376], ["Zn", "4e", 0, 0.4093, 0.25], ["N", "4c", 0.25, 0.25, 0]], "relaxed_in": "r²SCAN", "starting_structure": "a calculated one from the Alexandria database"}, "ground_state": {"method": "r²SCAN", "program": "our DFT code", "energy_above_hull_meV_per_atom": 80, "magnetic_order": "ferromagnetic"}, "run_times": {"this_property": ["Our DFT code, r²SCAN single point with Bader charges (12 atoms, 768 k-points, spin-polarised): 87 s on 16 vCPUs (AMD EPYC)."]}}